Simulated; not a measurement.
{"formula": "Mg4Co7As6", "space_group": "Im-3m", "property": "magnetic ordering temperature, exchange couplings and magnons", "method": {"name": "r²SCAN linear response, with a classical Monte Carlo", "program": "The DFT code and UppASD 6.0.2"}, "notes": ["The spins are turned slightly, with all the electrons free to relax, and the energy is mapped on E = −Σ J e·e over pairs of unit vectors, so a positive J favours parallel spins.", "The model leaves out anisotropy, which can hold a collinear order against a small gain.", "The Curie–Weiss temperature is much rougher than an ordering temperature, and can have the wrong sign where couplings compete.", "A coupling's neighbours are the number of such pairs that an atom of its first site has, on average.", "An element's sites are numbered as they come in the structure.", "The remaining notes are on the crystal's structure and ground state.", "r²SCAN puts the magnetic metals Cr, Fe and Co too low in energy beside many of their compounds, so one that has been made can seem unstable, most of all where that element is among its competing phases.", "r²SCAN can give a metal moments that are too large, or that the real one lacks, and can choose the wrong order."], "caution": "Some of these results are doubtful; see the notes after them.", "values": {"curie_temperature_K": null, "mean_field_temperature_K": null, "curie_weiss_temperature_K": -109, "model_keeps_the_order": false, "magnon_bandwidth_meV": null, "mean_spins_with_what_they_induce_μB": {"Co2": 0.7}, "chief_couplings": [{"pair": "Co2–Co2", "distance_Å": 2.73, "neighbours": 1.33, "spins": "parallel", "J_meV": -12.8}, {"pair": "Co2–Co2", "distance_Å": 2.73, "neighbours": 2.67, "spins": "opposed", "J_meV": -2.0}, {"pair": "Co2–Co2", "distance_Å": 3.86, "neighbours": 0.667, "spins": "parallel", "J_meV": 13.0}, {"pair": "Co2–Co2", "distance_Å": 3.86, "neighbours": 1.33, "spins": "parallel", "J_meV": 7.1}, {"pair": "Co2–Co2", "distance_Å": 4.73, "neighbours": 5.33, "spins": "opposed", "J_meV": -5.2}, {"pair": "Co2–Co2", "distance_Å": 4.73, "neighbours": 2.67, "spins": "parallel", "J_meV": -1.6}, {"pair": "Co2–Co2", "distance_Å": 5.46, "neighbours": 2.67, "spins": "parallel", "J_meV": -1.4}, {"pair": "Co2–Co2", "distance_Å": 5.46, "neighbours": 1.33, "spins": "parallel", "J_meV": 0.3}, {"pair": "Co2–Co2", "distance_Å": 6.11, "neighbours": 2.67, "spins": "opposed", "J_meV": 1.8}, {"pair": "Co2–Co2", "distance_Å": 6.11, "neighbours": 5.33, "spins": "half opposed", "J_meV": 0.1}, {"pair": "Co2–Co2", "distance_Å": 7.23, "neighbours": 5.33, "spins": "opposed", "J_meV": -0.6}, {"pair": "Co2–Co2", "distance_Å": 7.23, "neighbours": 5.33, "spins": "opposed", "J_meV": -0.3}, {"pair": "Co2–Co2", "distance_Å": 7.23, "neighbours": 5.33, "spins": "parallel", "J_meV": 0.1}, {"pair": "Co2–Co2", "distance_Å": 8.2, "neighbours": 2.67, "spins": "opposed", "J_meV": 1.2}, {"pair": "Co2–Co2", "distance_Å": 8.2, "neighbours": 9.33, "spins": "57% opposed", "J_meV": 0.3}]}, "structure": {"cell": {"a": 7.727}, "sites": [["Mg", "8c", 0.25, 0.25, 0.25], ["Co", "2a", 0, 0, 0], ["Co", "12d", 0.25, 0, 0.5], ["As", "12e", 0.3154, 0, 0]], "relaxed_in": "r²SCAN", "starting_structure": "a guess, made by putting other elements into another crystal's structure, and relaxing or resizing it with learned potentials"}, "ground_state": {"method": "r²SCAN", "program": "dft", "energy_above_hull_meV_per_atom": 78, "magnetic_order": "ferrimagnetic", "kind_of_order_is_decided_in_this_method": false}, "notes_on_the_results": {"notes": ["In this calculation it is a metal. The moment on Co1 (0.11 μB) counts as induced, and not as a spin. Induced moments are by Hirshfeld's partitioning.", "All of one atom's couplings add up to: Co2 +25.5 meV. In such a sum each counts as positive where it favours this order. The model fades them out between 12 and 24 Å, and each sum is of the faded ones, though the chief couplings are given whole. Pairs that the crystal's symmetry relates have different couplings in this order, which no Heisenberg model on a rigid lattice would give. The couplings are therefore averaged, and then add up to: Co2 +31.0 meV. In the model, parallel spins lie 32 meV per spin above this order, with the structure held.", "Cooled in UppASD, the model ends in a spiral or canted state, 5.2 meV per spin below this order. That gain is 25.0% of the cooled state's energy. In that state the Co2–Co2 pairs at 2.73 Å that are opposed in this order have a mean cosine of +0.50, and the Co2–Co2 pairs at 4.73 Å that are parallel in this order have a mean cosine of −0.50. That is for the averaged couplings. With those that were calculated, a small turn lowers this order's energy markedly, so a canted state or another order may lie lower.", "In a classical Monte Carlo (UppASD) the cooled state orders at 99 K, against 160 K in mean field. Since that state isn't the collinear order that was calculated, neither of its temperatures is given as a value. Couplings from small turns may not hold so far from the calculated order, so they suggest only that turning some spins would lower it. Moments this small change their size as they turn, which the model leaves out, so the temperatures may be wrong by a factor of two or more. In a ferrimagnet the Curie–Weiss temperature describes only the susceptibility far above the transition, and says little about the transition itself.", "The response is on a k-mesh of 512 points, with a smearing of 0.1 eV.", "A metal's distant couplings converge slowly. In our test on 142 metals of up to 16 atoms, by the force theorem, a k-mesh 1.5 times as fine, with the couplings faded out by 36 Å, changed the mean-field temperature by a median 1%. It changed those stiffnesses and magnon speeds that we would give as values by a median 3%, and one in ten by over 14%, and it reversed the order's stability against small turns in 9 of the metals.", "The remaining notes are on the crystal's structure and ground state.", "The magnetic order is undecided, since the lowest states are too close to rank with confidence.", "A non-collinear magnetic order, of which none was calculated, is likely to be lower.", "In its magnetic order, a distortion strains the crystal by up to 0.3%, which is averaged out in the structure that is given."]}, "run_times": {"this_property": ["r²SCAN single point (17 atoms, 4×4×4 k-mesh, spin-polarised, light settings): 9 s on 4 vCPUs (AMD EPYC).", "r²SCAN single point with exchange couplings (17 atoms, 8×8×8 k-mesh, spin-polarised): 39 min on 16 vCPUs (Intel Xeon).", "UppASD, classical Heisenberg Monte Carlo temperature scan with the model's ground state (6 spins and 4,576 couplings per cell, supercells of some thousands of spins): 8.2 min on 4 vCPUs (AMD EPYC).", "Together these used 11 vCPU-hours."]}}